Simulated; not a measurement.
{"formula": "MgPdAgAu", "space_group": "F-43m", "property": "optical response and colour of a metal", "method": {"name": "r²SCAN", "program": "dft", "known_error": "In our tests on 21 metals, its reflectance near 633 nm missed the measured one by 4 percentage points in the median, but by 19 to 28 in copper, TiN and AuAl₂, and in an earlier test by 38 in VN."}, "notes": ["The spectrum is that of independent particles, without local fields or spin–orbit coupling. The free electrons' damping isn't calculated, but taken as 0.1 eV. The transitions between bands are smeared by 0.1 eV, and their lifetimes, which would smooth peaks and dips, are left out.", "A reflectance is a flat surface's at normal incidence, and the colour is that of its mirror reflection in daylight. They and ε are means over polarisations. The film is free-standing and has that mean ε, and the sunlight is AM1.5G. The sphere is far smaller than the wavelength, and a value for a range is a mean over photon energy. The dip is the lowest clear local minimum from 390 to 750 nm, and its place is only rough.", "r²SCAN puts the filled d bands of Ag and Au too high, so any transitions from them begin too low, in a true metal by some tenths of an eV.", "The lowest plasmon is taken as the first energy at which ε₁ rises through zero with an ε₂ under 2, or under 5 if that zero is sharp."], "values": {"unscreened_plasma_energy_of_free_electrons_eV": 7.88, "lowest_plasmon_eV": null, "interband_onset_eV": null, "reflectance_percent": {"450 nm": 50, "550 nm": 62, "633 nm": 69, "650 nm": 72}, "permittivity_at_633_nm": {"ε1": -8.3, "ε2": 6.7}, "dip_in_reflectance": {"wavelength_nm": 410, "reflectance_percent": 46}, "interband_ε2": {"0.5 eV": 57, "0.75 eV": 12, "1 eV": 5.0, "1.25 eV": 2.8, "1.5 eV": 2.0, "2 eV": 6.4, "3 eV": 7.1, "5 eV": 3.7}, "plasmonic_quality_−ε1/ε2_at_633_nm": 1.2, "colour_CIELAB": {"L*": 83, "a*": 1, "b*": 11, "C*": 11}, "sunlight_absorbed_by_an_opaque_piece_percent": 22, "daylight_through_a_10_nm_film_percent": 45, "absorption_of_a_small_sphere_in_water_um2_per_um3": {"400 to 700 nm": 32, "700 to 1350 nm": 1.5}, "mean_interband_ε2_from_800_to_2500_nm": 10}, "structure": {"cell": {"a": 6.432}, "sites": [["Mg", "4a", 0, 0, 0], ["Pd", "4c", 0.25, 0.25, 0.25], ["Ag", "4b", 0.5, 0.5, 0.5], ["Au", "4d", 0.75, 0.75, 0.75]], "relaxed_in": "r²SCAN", "starting_structure": "a calculated one from the Open Quantum Materials Database"}, "ground_state": {"method": "r²SCAN", "program": "dft", "energy_above_hull_meV_per_atom": 62, "magnetic_order": "none"}, "notes_on_the_results": {"notes": ["The mean ε₁ first rises through zero at 6.44 eV, but with an ε₂ of 3.0 that is too damped to count as a plasmon. With such a loss a zero counts only if its width is under a fifth of its energy, and this one's width is more than that energy. The mean ε has no plasmon up to 24 eV.", "Up to 8 eV, the mean ε₂ of the transitions between bands has a local peak of 7.7 at 3.2 eV. It is already over 1 at 0.3 eV, the lowest energy that is looked at, so no onset is given.", "The absorption of a small sphere of it in water has no strong, clear peak between 0.5 and 5 eV, but rises to 97 μm² per μm³ by 5 eV. The sphere's plasmon needs ε₁ near −3.5 and a small ε₂."]}, "run_times": {"this_property": ["r²SCAN single point with independent-particle optics (4 atoms, 1,024 k-points, 61 bands, k·p interpolation between the k-points): 24 s on 4 vCPUs (AMD EPYC)."]}}